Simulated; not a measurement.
{"formula": "YAu11In", "space_group": "C2/m", "property": "Mössbauer parameters", "of": {"nucleus": "197Au"}, "method": {"name": "r²SCAN", "program": "dft", "known_error": "Those of linear gold(I) were 11 to 38% too small, and those of square-planar gold(III) up to 1.9 mm/s off, most of all where the measured one is near zero."}, "notes": ["Spin–orbit coupling is left out, which can move the gradients at and beside Au and In. In our tests it moved some heavy elements' by next to nothing, and Bi's in Bi₂Se₃ by over half.", "Where the asymmetry is near 1, the signs and Vzz's axis say little."], "structure": {"cell": {"a": 5.579, "b": 12.93, "c": 7.487, "beta": 111.23}, "sites": [["Y", "2a", 0, 0, 0], ["Au", "2c", 0, 0, 0.5], ["Au", "4e", 0.25, 0.25, 0], ["Au", "8j", 0.0986, 0.3939, 0.2109], ["Au", "8j", 0.1617, 0.1722, 0.3345], ["In", "2d", 0, 0.5, 0.5]], "relaxed_in": "r²SCAN", "starting_structure": "a guess, made by putting other elements into a known structure and scaling its cell"}, "values": {"sites": {"Au1": {"isomer_shift_mm_per_s": null, "quadrupole_splitting_mm_per_s": 0.84, "Vzz_1e21_V_per_m2": 7.91, "asymmetry": 0.17, "Vzz_axis": "at 40° to its shortest bond (to In)"}, "Au2": {"isomer_shift_mm_per_s": null, "quadrupole_splitting_mm_per_s": 2.03, "Vzz_1e21_V_per_m2": 16.9, "asymmetry": 0.94, "Vzz_axis": "at 73° to its shortest bond (to Au)"}, "Au3": {"isomer_shift_mm_per_s": null, "quadrupole_splitting_mm_per_s": -2.09, "Vzz_1e21_V_per_m2": -19.6, "asymmetry": 0.15, "Vzz_axis": "at 24° to its shortest bond (to Au)"}, "Au4": {"isomer_shift_mm_per_s": null, "quadrupole_splitting_mm_per_s": 1.7, "Vzz_1e21_V_per_m2": 13.9, "asymmetry": 1.0}}}, "ground_state": {"method": "r²SCAN", "program": "dft", "energy_above_hull_meV_per_atom": 78, "magnetic_order": "none"}, "notes_on_the_results": {"notes": ["The parameters are for atoms at rest. Velocities are for the γ ray of 77.3 keV. The splitting has the sign of eQVzz, for the ground level's tabulated quadrupole moment Q of +547 mb (Stone, IAEA, INDC(NDS)-0833, 2021). A site's number counts its element's sites in the structure's order.", "At Au1 the isomer shift comes out as +0.12 mm/s.", "At Au2 the isomer shift comes out as +0.26 mm/s.", "At Au3 the isomer shift comes out as +0.77 mm/s.", "At Au4 the isomer shift comes out as +0.88 mm/s.", "At Au4 the asymmetry is so near 1 that the quadrupole splitting and Vzz have no sign.", "By Löwdin's projections in the DFT code, Au2's d orbitals hold 9.73 electrons, and dxy + dx²−y² − (dxz + dyz)/2 − dz² is −0.01, with z along the axis of Vzz; Au3's d orbitals hold 9.73 electrons, and dxy + dx²−y² − (dxz + dyz)/2 − dz² is +0.03, with z along the axis of Vzz; Au4's d orbitals hold 9.77 electrons, and dxy + dx²−y² − (dxz + dyz)/2 − dz² is +0.01, with z along the axis of Vzz. These counts move charge from anions to cations, so they compare only between sites with like neighbours, and to about 0.03 electron. A positive imbalance makes Vzz more positive, but uneven p orbitals, which aren't counted, often outweigh it.", "The isomer shift is against a source in Pt, from the density at the nucleus by a straight line that is fitted to the measured shifts of 12 sites. It misses those by nearly a fifth of their range, so the shift isn't given as a value."]}, "run_times": {"this_property": ["r²SCAN single point with electric field gradients (13 atoms, 756 k-points): 83 s on 16 vCPUs (Intel Xeon).", "r²SCAN single point with electric field gradients on a coarser k-mesh as a check (13 atoms, 384 k-points): 62 s on 4 vCPUs (Intel Xeon).", "r²SCAN single point (13 atoms, 384 k-points): 28 s on 16 vCPUs (Intel Xeon).", "Together these used 34 vCPU-minutes."]}}